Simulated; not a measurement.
{"formula": "Rb6InP3S14", "space_group": "C2/c", "property": "point defect", "of": {"defect": "S vacancy", "site": ["S", "8f", 0.0428, 0.4803, 0.1288]}, "method": {"name": "r²SCAN+rVV10 supercell at one k-point, searched from several starting structures in PBEsol, corrected for its size, and set against HSE06's band edges", "program": "VASP 6.6.1, with our DFT code for the band edges and the permittivity, and pydefect 0.10.1 for the correction", "known_error": "Seven anion vacancies' levels were 0.6 eV from measured ones on average; formation energies were 0.5 eV off for Schottky and Frenkel pairs, nearly all in halides, and a like calculation of neutral oxygen vacancies was 0.8 eV off."}, "notes": ["The remaining notes are on the crystal's structure and ground state.", "The gap in r²SCAN+rVV10 is typically 20 to 30% too narrow, by our tests."], "caution": "Some of these results are doubtful; see the notes after them.", "structure": {"cell": {"a": 19.552, "b": 10.961, "c": 12.952, "beta": 107.24}, "sites": [["Rb", "8f", 0.0932, 0.118, 0.0877], ["Rb", "8f", 0.1171, 0.3183, 0.4891], ["Rb", "8f", 0.215, 0.1143, 0.852], ["In", "4e", 0, 0.632, 0.25], ["P", "4e", 0, 0.943, 0.25], ["P", "8f", 0.1938, 0.4678, 0.8294], ["S", "8f", 0.0435, 0.1756, 0.66], ["S", "8f", 0.0428, 0.4803, 0.1288], ["S", "8f", 0.075, 0.0473, 0.3519], ["S", "8f", 0.1257, 0.3921, 0.239], ["S", "8f", 0.1302, 0.3747, 0.9052], ["S", "8f", 0.2325, 0.3621, 0.7343], ["S", "8f", 0.233, 0.0707, 0.5667]], "relaxed_in": "r²SCAN+rVV10", "starting_structure": "a measured one from the Crystallography Open Database"}, "values": {"host_band_gap_eV": 3.06, "stable_charges": [0, -1, -2], "transition_levels": [{"charges": "0/-1", "above_valence_band_eV": 2.58, "below_conduction_band_eV": 0.48}, {"charges": "-1/-2", "above_valence_band_eV": 2.61, "below_conduction_band_eV": 0.45}], "formation_energy_with_fermi_level_at_valence_band_top_eV": {"0": 0.1, "-1": 2.68, "-2": 5.29}, "formation_energy_with_fermi_level_in_mid_gap_eV": 0.1, "growth_for_these_energies": {"favours_the_defect": "most", "chemical_potentials_from_elements_at_0_K_eV": {"S": -0.25}, "in_equilibrium_with": ["solid RbIn₃S₅ from the Materials Project", "solid Rb₃PS₄ from the Materials Project", "solid Rb₂InP₂S₇ (structure by analogy)"]}, "opposite_growth": {"chemical_potentials_from_elements_at_0_K_eV": {"S": 0.0}, "in_equilibrium_with": ["elemental S"], "adds_to_formation_energy_eV": 0.26}, "unpaired_electrons": {"0": 0, "-1": 1, "-2": 0}, "capture_of_a_carrier": {"charge_before": -1, "captures": "hole", "zero_phonon_line_eV": 2.58, "relaxation_energy_eV": 0.91, "mean_phonon_energy_meV": 24, "huang_rhys_factor": 38.0, "classical_barrier_to_nonradiative_capture_eV": 0.76, "emission_peak_if_radiative_eV": 1.67, "emission_width_at_300_K_eV": 0.53}}, "ground_state": {"method": "r²SCAN+rVV10", "program": "our DFT code", "energy_above_hull_meV_per_atom": 0, "magnetic_order": "none"}, "notes_on_the_results": {"notes": ["From another starting structure this defect rearranged the whole cell, so a lower form exists, its energies are upper limits, and its levels may be wrong.", "Charges from +2 to −2 were calculated, in a supercell of 48 atoms whose images lie 11.0 Å apart. There, at one mean-value k-point, away from Γ, VASP relaxed eleven defect structures with PBEsol, and then, with r²SCAN+rVV10, the best at each charge that the defect held. A relaxation stops, often at its first step in the second functional, once it is predicted to gain under 4 meV more in the first or 8 meV in the second, and that gain is counted. One that runs out of steps may have up to 50 meV left. The size correction (after Kumagai and Oba) uses a static permittivity of 6.1 to 8.3 by axis. Of three sites it is on the one that is lowest at a charge of 0, by 0.00 and 0.89 eV in PBEsol. Its other charges were started only there, and on another site its levels may differ. Of the seven sites that S has, only three were calculated.", "Aligned by the mean electrostatic potential, HSE06's valence-band top lies 0.42 eV below r²SCAN+rVV10's, and its conduction-band bottom 0.24 eV above r²SCAN+rVV10's, whose gap is 2.40 eV with the supercell's settings. Unless it is said below, a deep level stays put while those edges move, so its depth changes by that edge's shift.", "At a charge of 0, one S atom nearby moves 1.1 Å, to lie between two empty sites, and then has 1 P at 2.10 Å. At a charge of −1, with one unpaired electron and 47% of the atoms' spin on one In, its nearest S (at first 2.06 Å away) moves about 0.6 Å inwards. At a charge of −2, its nearest S (at first 2.06 Å away) moves about 0.2 Å inwards.", "At a charge of −1 the defect can capture a hole from the valence-band top, which frees 2.58 eV. The atoms then move, by 6.5 amu^½ Å in mass-weighted distance, and give 0.91 eV to phonons, so the emission peaks at 1.67 eV. Of that relaxation, 0.20 eV is the correction for the cell's size, mostly for the ions' polarisation beyond it. The motion and its forces are only those within the cell. By the forces that set off that motion, the phonons' mean energy is 24 meV, and so the Huang–Rhys factor is 38. That makes the band 0.35 eV wide at half its height in the cold, and 0.53 eV at 300 K. The two states' parabolas cross 0.76 eV up, which is the classical barrier to capture without light. Any error in HSE06's gap passes into these energies. Stiff modes rule the phonons' mean energy, so the Huang–Rhys factor is a lower bound. The hole is taken from its band's edge, though by this method it first traps itself in this crystal, by 0.35 eV, which would lower the zero-phonon line by as much. In our tests in GaN, this method's emission peaks were 0.15 to 0.9 eV too low.", "With the Fermi level less than 0.41 eV below the conduction-band bottom its energy is below zero, so it would form until it had pushed the Fermi level back.", "By this method, the last electron at a charge of −1 and −2 is bound hardly more deeply, if at all, than one that traps itself in the perfect crystal, which gains 0.66 eV with its self-interaction avoided. So it may belong or pass to the host, and those charges may not be stable. The charge −1 is stable by only 0.01 eV, which is within this method's error, so it may not be stable at all. Only the nearest neighbours are listed, so longer bonds may be left out. HSE06 often makes so wide a gap too narrow, by a few tenths of an eV or, in the widest, by over 2 eV, so levels may lie further from one edge or both than is given, and one just inside the true gap may be missed. The edges' error also passes into the formation energies of charged states, and of those with a shallow or localised carrier.", "The remark that a lower form exists rests on a run at a charge of +4, beyond the charges that were calculated here. So a further charge may be stable, but that doesn't show a lower form at any of these."]}, "run_times": {"this_property": ["Our DFT code, r²SCAN single point, 2 runs (48 atoms): 12 s (15 k-points) and 24 s (30 k-points) on 16 vCPUs (AMD EPYC).", "Our DFT code, r²SCAN single point with band energies, 4 runs (48 atoms): from 16 s (15 k-points, bands at 6 k-points) to 37 s (18 k-points, bands at 4 k-points) on 16 vCPUs, summing to 1.8 min.", "Our DFT code, HSE06 single point with band energies (48 atoms, 4 k-points, bands at 1 k-point): 5.2 min on 32 vCPUs (Intel Xeon).", "Our DFT code, r²SCAN DFPT Γ-point phonons, permittivity and Born charges with their ground state (48 atoms, 15 k-points, further k-points of its own for the field's response): 9.5 min on 16 vCPUs (Intel Xeon).", "pydefect, finite-size charge corrections, 11 runs: 2 s each on 4 vCPUs, summing to 22 s.", "Its runs, timed or not, include those on the perfect crystal, and any on an element, but not those behind its hull of competing phases."]}}